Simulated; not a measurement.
{"formula": "BaMn2Sb2", "space_group": "I4/mmm", "property": "the elastic constants, and the bulk, shear and Young's moduli, in HSE06+D3", "method": {"name": "small strains in HSE06, starting from the crystal as relaxed in HSE06+D3", "program": "dft", "run_in": "HSE06+D3", "as_run": ["The DFT code strained the relaxed crystal in HSE06+D3. Its stresses aren't corrected for its coarse k-mesh, since we make no such correction for a magnetic insulator."], "by_quantity": ["bulk modulus, elastic constant C₁₁, elastic constant C₁₂, elastic constant C₁₃, elastic constant C₃₃, elastic constant C₄₄, elastic constant C₆₆, isotropic Poisson's ratio, isotropic shear modulus, isotropic Young's modulus: HSE06+D3; near a switch in D3"], "in_general": "The crystal is relaxed in HSE06, with D3 dispersion if its ground state is in HSE06+D3 or has layers, chains or molecules, and strained slightly along each independent direction, in its magnetic order. Each cell's atoms are relaxed on a coarse k-mesh, and r²SCAN's change of stress on a fine one corrects for that, except in magnetic, correlated or nearly gapless insulators. The moduli are Hill's means at 0 K. The DFT code relaxes the crystal and each strained cell's atoms, and gives the stresses. Our own scripts combine them and fit the constants."}, "notes": ["The DFT code strained the relaxed crystal in HSE06+D3. Its stresses aren't corrected for its coarse k-mesh, since we make no such correction for a magnetic insulator."], "caution": "Some of these results are doubtful; see the notes after them.", "structure": {"cell": {"a": 4.356, "c": 14.039}, "sites": [["Ba", "2a", 0, 0, 0], ["Mn", "4d", 0, 0.5, 0.25], ["Sb", "4e", 0, 0, 0.3688]], "relaxed_in": "HSE06+D3", "starting_structure": "a calculated one from the Materials Project"}, "values": {"bulk_modulus_in_HSE06+D3_in_GPa": "46 (near a switch in D3)", "shear_modulus_in_HSE06+D3_in_GPa": "26 (near a switch in D3)", "Young's_modulus_in_HSE06+D3_in_GPa": "66 (near a switch in D3)"}, "notes_on_the_results": {"notes": ["Elastic constants in GPa (atoms relaxed under strains of about 1%, x along a and y in the plane of a and b): C₁₁ = 92.6, C₁₂ = 20.1, C₁₃ = 31.8, C₃₃ = 64.6, C₄₄ = 24.7, C₆₆ = 29.4.", "A polycrystal, by Hill's mean: bulk modulus 46.1 GPa, shear modulus 26.2 GPa, Young's modulus 66.1 GPa, Poisson's ratio 0.26."], "on_the_method": {"caveats": ["D3's coefficients change steeply with this crystal's size, which may have given it a false cell, energy, modulus or magnetic order."]}}, "run_times": {"this_calculation": ["HSE06+D3 relaxation in a fixed cell for the elastic constants, 5 runs (5 atoms, 75 k-points, spin-polarised, 3 steps): 21 to 30 s each on 16 vCPUs (AMD EPYC), summing to 2.3 min."]}}